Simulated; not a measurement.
{"material": "amorphous As₃₆Ge₂₆Se₃₈", "family": "selector and phase-change alloys", "design": {"base": "As", "second": "Ge", "second_percent": 26, "third": "Se", "third_percent": 38, "fourth": null, "fourth_percent": 0}, "nominal_atomic_percent": {"As": 36.0, "Ge": 26.0, "Se": 38.0}, "method": "One cell of this glass, which learned potentials quenched from the melt and DFT then relaxed. One cell's values scatter about the glass's. The melts were cooled under a load, which was chosen to bring six trial glasses near their measured densities. So fast a quench leaves more disorder than a real glass has, and the composition may really crystallise or unmix. VASP then calculated the cells in r²SCAN+rVV10 at one k-point, without spin. A cell counts as relaxed if no force is over 0.15 eV/Å. A learned potential proposes how the ions follow a strain or a field, and directions in which it slides are pinned. That can leave one cell's modulus a fifth too high. The moduli are Voigt's averages, an upper bound. Neighbours are counted within 0.4 Å of the sum of their covalent radii but not across four-membered rings, and their means are over the atoms. The mean bond length averages each kind of bond's median. The formation energy is from the elements' crystals and molecules, whose runs had their own cutoff and k-meshes, with no correction. The electrons' responses are plain r²SCAN's. The spectrum is of independent electrons on a finer mesh, with the empty bands raised by HSE06's shift. Tauc's line is fitted where α is 100,000 to 400,000 per cm. The index is at 1550 nm, from that spectrum alone. The index leaves out the defects' absorption, below the Tauc gap or under 0.25 eV in r²SCAN. A nearly gapless cell's index can be a fifth from the others'.", "check_against_measurements": {"summary": "Against measurements on chalcogenide films and glasses, this method's mean error, and its root-mean-square error in a change, were: density 3% low and 4% (32 cases, and 1 with no value); Young's modulus 14% low and 20% (32 cases); index 7% high and 11% (18 cases); dielectric constant κ 4% high and 24% (8 cases, and 2 with no value); Tauc gap 22% low and 29% (27 cases). Over amorphous materials of all sorts, they were 1% high and 2% for 50 bond lengths, and 1% high and 13% for 53 coordination numbers. Between like materials the Tauc gap did no better than predicting no change. There were too few cases to judge dielectric constant κ. No formation energy or thermal conductivity was compared.", "properties": {"density": {"bar": "met", "least_change_taken_as_resolved": "10%"}, "Young's modulus": {"bar": "missed, with an error in a change of 20%, against a bar of 13% and 44% for predicting no change", "least_change_taken_as_resolved": "22%"}, "refractive index": {"bar": "missed, with an error in a change of 11%, against a bar of 3.5% and 22% for predicting no change", "least_change_taken_as_resolved": "13%"}, "mean bond length": {"bar": "missed, with an error in a change of 2.7% among films, against a bar of 2% and 22% for predicting no change", "least_change_taken_as_resolved": "4%"}, "mean coordination number": {"bar": "missed, with an error in a change of 13% (15% among films), against a bar of 10% and 69% for predicting no change", "least_change_taken_as_resolved": "17%"}}, "failed": {"Tauc gap, between like materials": "an error in a change of 29%, against a bar of 9% and 24% for predicting no change"}}, "atoms_in_the_cell": {"As": 36, "Ge": 26, "Se": 38}, "density_g_per_cm3": 4.514, "youngs_modulus_gpa": 23.815, "mean_coordination": 2.9, "mean_bond_length_angstrom": 2.44, "formation_energy_ev_per_atom": -0.052, "static_dielectric_constant": 13.549, "refractive_index": 3.139, "tauc_gap_ev": 1.222, "bulk_modulus_gpa": 17.448, "shear_modulus_gpa": 9.358, "electronic_dielectric_constant": 9.353, "hse06_gap_between_levels_at_gamma_ev": 0.912, "failures": [], "structure_from_the_learned_potential": {"cubic_cell_side_angstrom": 14.056, "positions_angstrom": {"As": [[11.063, 12.751, 0.787], [6.286, 4.407, 9.865], [7.579, 6.829, 4.923], [0.106, 6.546, 2.105], [7.363, 3.321, 11.786], [4.316, 8.488, 9.64], [10.516, 1.997, 12.56], [12.087, 0.135, 12.032], [8.231, 3.983, 8.406], [4.965, 6.75, 2.792], [1.792, 4.712, 1.671], [7.044, 11.123, 10.285], [1.38, 10.373, 3.846], [2.725, 4.448, 9.857], [7.987, 9.907, 2.343], [11.712, 3.764, 11.352], [2.15, 3.054, 7.828], [6.573, 6.767, 10.704], [5.64, 1.539, 12.208], [5.212, 12.081, 13.58], [11.908, 5.632, 2.547], [9.963, 9.613, 7.631], [0.92, 12.665, 11.474], [13.8, 0.017, 2.795], [4.155, 10.102, 0.575], [13.683, 2.017, 11.968], [0.614, 9.216, 11.022], [11.294, 0.141, 2.845], [12.686, 3.518, 3.519], [13.615, 10.01, 2.239], [10.194, 12.046, 2.962], [5.81, 9.337, 7.835], [1.9, 10.956, 7.372], [1.847, 0.936, 11.488], [7.4, 11.081, 12.743], [11.49, 2.544, 0.702]], "Ge": [[5.559, 7.625, 6.073], [1.383, 1.013, 9.088], [7.572, 7.399, 0.085], [4.022, 0.133, 4.375], [4.311, 11.015, 6.81], [0.421, 4.55, 4.845], [8.473, 1.822, 5.523], [5.98, 4.517, 13.405], [5.953, 8.682, 1.52], [8.711, 6.004, 6.974], [13.435, 12.236, 1.227], [8.625, 9.026, 4.578], [2.394, 10.025, 9.605], [11.602, 0.501, 9.673], [10.909, 3.679, 5.182], [3.259, 6.511, 8.542], [2.607, 13.245, 7.95], [0.204, 7.235, 9.695], [7.311, 0.595, 13.778], [6.382, 1.269, 2.74], [0.405, 12.524, 4.56], [9.442, 10.992, 9.663], [11.879, 10.562, 3.894], [7.419, 13.666, 10.242], [12.665, 9.913, 9.48], [3.241, 11.345, 2.571]], "Se": [[13.895, 2.112, 0.246], [9.446, 8.385, 1.211], [1.836, 0.068, 5.711], [11.063, 5.572, 6.612], [1.259, 7.293, 7.546], [2.976, 13.671, 2.162], [6.889, 2.437, 7.18], [12.695, 11.608, 5.884], [2.473, 3.902, 3.825], [11.058, 10.658, 11.306], [11.973, 7.446, 9.493], [9.615, 13.363, 8.791], [3.196, 6.668, 1.2], [4.77, 5.579, 6.981], [7.637, 14.0, 4.459], [4.495, 2.753, 14.003], [8.699, 13.182, 12.452], [6.594, 13.036, 1.343], [10.713, 1.533, 6.247], [0.346, 6.905, 4.456], [8.385, 10.77, 6.2], [3.173, 11.968, 10.868], [7.225, 5.287, 1.191], [0.698, 5.168, 10.839], [13.433, 13.908, 8.31], [8.699, 7.767, 8.606], [8.781, 3.707, 4.092], [0.015, 3.762, 7.06], [1.171, 11.877, 13.729], [8.322, 2.022, 1.228], [11.343, 2.851, 9.24], [4.993, 13.163, 7.683], [11.264, 4.901, 0.334], [4.886, 6.385, 12.39], [10.946, 8.486, 4.548], [3.993, 8.305, 4.44], [4.807, 11.717, 4.458], [8.585, 6.937, 12.035]]}}, "structure_relaxed_by_dft": {"cubic_cell_side_angstrom": 14.079, "positions_angstrom": {"As": [[11.125, 12.763, 0.745], [6.248, 4.262, 9.879], [7.593, 6.858, 4.886], [0.006, 6.471, 2.067], [7.382, 3.258, 11.811], [4.35, 8.5, 9.595], [10.538, 1.857, 12.639], [12.386, 0.245, 12.087], [8.239, 3.972, 8.416], [4.931, 6.835, 2.816], [1.826, 4.724, 1.671], [7.053, 11.289, 10.247], [1.386, 10.442, 3.894], [2.732, 4.492, 9.878], [8.004, 9.954, 2.357], [11.439, 3.775, 11.48], [2.185, 3.068, 7.837], [6.455, 6.633, 10.697], [5.686, 1.436, 12.253], [5.104, 12.146, 13.57], [11.821, 5.588, 2.585], [9.964, 9.543, 7.717], [1.042, 12.771, 11.484], [13.862, 0.04, 2.742], [4.102, 10.132, 0.583], [13.771, 2.313, 11.846], [0.617, 9.192, 10.974], [11.333, 0.152, 2.786], [12.653, 3.488, 3.562], [13.699, 10.052, 2.253], [10.228, 12.051, 2.907], [5.849, 9.377, 7.84], [1.919, 11.013, 7.419], [1.931, 0.956, 11.543], [7.294, 11.123, 12.715], [11.59, 2.529, 0.711]], "Ge": [[5.596, 7.655, 6.085], [1.447, 1.027, 9.148], [7.505, 7.431, 0.116], [4.063, 0.168, 4.373], [4.332, 11.063, 6.788], [0.389, 4.551, 4.871], [8.479, 1.749, 5.548], [5.976, 4.435, 13.451], [5.93, 8.755, 1.53], [8.673, 5.994, 6.951], [13.508, 12.271, 1.19], [8.662, 9.053, 4.587], [2.44, 10.072, 9.638], [11.747, 0.494, 9.761], [10.905, 3.66, 5.249], [3.288, 6.519, 8.505], [2.647, 13.316, 7.905], [0.181, 7.257, 9.59], [7.39, 0.553, 13.826], [6.4, 1.244, 2.725], [0.388, 12.607, 4.557], [9.479, 10.975, 9.755], [11.926, 10.594, 3.879], [7.665, 13.811, 10.255], [12.661, 9.95, 9.525], [3.24, 11.393, 2.583]], "Se": [[13.97, 2.292, 0.164], [9.43, 8.405, 1.183], [1.815, 0.123, 5.71], [11.045, 5.582, 6.636], [1.3, 7.297, 7.464], [3.003, 13.711, 2.15], [6.91, 2.373, 7.227], [12.713, 11.672, 5.878], [2.452, 3.893, 3.832], [11.075, 10.604, 11.416], [11.962, 7.489, 9.435], [9.807, 13.302, 8.823], [3.075, 6.829, 1.309], [4.821, 5.581, 6.964], [7.621, 13.962, 4.48], [4.516, 2.637, 14.04], [8.772, 13.16, 12.506], [6.566, 13.029, 1.334], [10.718, 1.502, 6.289], [0.353, 6.909, 4.378], [8.417, 10.76, 6.268], [3.318, 11.873, 10.979], [7.2, 5.289, 1.197], [0.628, 5.187, 10.728], [13.536, 13.989, 8.29], [8.583, 7.729, 8.624], [8.774, 3.673, 4.152], [0.002, 3.708, 7.091], [1.201, 11.841, 13.714], [8.362, 1.993, 1.278], [11.166, 2.77, 9.338], [5.033, 13.229, 7.638], [11.077, 4.863, 0.406], [4.836, 6.29, 12.443], [10.987, 8.51, 4.558], [3.984, 8.355, 4.499], [4.844, 11.754, 4.433], [8.439, 7.085, 12.037]]}}, "run_times": ["melt and quench on a learned NEP in LAMMPS, and an anneal on PET-MAD-S 1.6, 6 runs (100 atoms): 1,124 to 1,145 s each on 4 vCPUs (AMD EPYC).", "r²SCAN+rVV10 relaxation in VASP, 6 runs (100 atoms): 463 to 1,043 s each on 16 vCPUs (AMD EPYC, Intel Xeon).", "r²SCAN response to a field in VASP, 4 runs (100 atoms): 1,121 to 3,859 s each on 16 vCPUs (AMD EPYC, Intel Xeon).", "r²SCAN+rVV10 force constants in VASP, 4 runs (100 atoms): 545 to 1,627 s each on 16 vCPUs (AMD EPYC, Intel Xeon).", "r²SCAN+rVV10 elastic constants in VASP, 6 runs (100 atoms): 542 to 1,271 s each on 16 vCPUs (AMD EPYC, Intel Xeon).", "HSE06 levels in VASP, 4 runs (100 atoms): 158 to 265 s each on 16 vCPUs (AMD EPYC, Intel Xeon).", "r²SCAN optical spectrum in VASP, 4 runs (100 atoms): 422 to 759 s each on 16 vCPUs (AMD EPYC)."]}